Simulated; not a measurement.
{"formula": "Y3Mg3AuAl2", "space_group": "P-62m", "property": "orbital make-up of the electronic states", "method": {"name": "r²SCAN, with Löwdin's projections of the states", "program": "our DFT code", "known_error": "In our tests on 61 crystals, our DFT code and VASP agreed within 0.05 eV on a centre and 1 point on a share nine times in ten, but another choice of orbitals often changes a share by 10 to 60% of itself, and typically moves a centre by 0.1 eV, or by 0.3 for an early metal's d and 0.7 for a metal's p."}, "notes": ["Our DFT code projects the states on free atoms' orbitals, made orthogonal by Löwdin's method, and our own script averages over energy, so counts and shares are approximate.", "A shell's centre is the mean energy of the middle 80% of its filled states, over all its element's atoms, and its marks are the means around their 10% and 90% points. Its count includes its share of the bonds, so a formally empty shell has one too.", "Energies are from the Fermi level, and states are counted down to −12 eV, or −17 for Y 4d and Al 3p. A shell may have gaps between its marks, so its centre is a mean and needn't be a level. Weight in a distant band can pull a mark far out, and the centre too.", "Densities of states are of both spins, and are converged to about 5%, except beside narrow peaks and in dips. Those at the Fermi level are averaged over about 0.1 eV, so beside a steep edge they take in its tail.", "The rest of the states lies in shells that aren't named, such as most elements' outer s, or in no orbital, as between the atoms. Most metals' empty p shells aren't projected on, so their neighbours' counts and shares take in part of that weight.", "The d shell of Y is wide enough to take in part of the neighbours' states, so its weight in the filled states and at the Fermi level can be too high.", "These states are calculated without spin–orbit coupling, which would split Au 5d."], "values": {"filled_shells": {"Y 4d": {"electrons_per_atom": 2.2, "centre_eV": -1.47, "lower_mark_eV": -4.7, "upper_mark_eV": -0.2}, "Au 5d": {"electrons_per_atom": 9.7, "centre_eV": -4.96, "lower_mark_eV": -5.4, "upper_mark_eV": -4.7}, "Al 3p": {"electrons_per_atom": 2.9, "centre_eV": -1.46, "lower_mark_eV": -3.5, "upper_mark_eV": -0.3}}, "states_at_the_fermi_level_per_eV_per_atom": 0.41, "mean_states_per_eV_per_atom_in_ranges_from_the_fermi_level": {"−1.5 to 0 eV": 0.69, "−0.3 to 0 eV": 0.63, "0 to 0.3 eV": 0.42, "0 to 1.5 eV": 0.5}, "shares_at_the_fermi_level_percent": {"Y 4d": 55, "Al 3p": 21, "Au 5d": 1, "the rest": 23}, "states_at_the_fermi_level_per_eV_per_atom_of_its_element": {"Y 4d": 0.68, "Au 5d": 0.031, "Al 3p": 0.39}}, "structure": {"cell": {"a": 7.423, "c": 4.395}, "sites": [["Y", "3f", 0.4137, 0, 0], ["Mg", "3g", 0.7595, 0, 0.5], ["Au", "1a", 0, 0, 0], ["Al", "2d", "1/3", "2/3", 0.5]], "relaxed_in": "r²SCAN", "starting_structure": "a calculated one from the Open Quantum Materials Database"}, "ground_state": {"method": "r²SCAN", "program": "our DFT code", "energy_above_hull_meV_per_atom": 0, "magnetic_order": "none"}, "notes_on_the_results": {"notes": ["Within 1.5 eV of the Fermi level the density of states, per eV and atom and averaged over about 0.1 eV, is highest (1.20) at −0.50 eV. It stays above half of that from −0.83 to −0.12 eV. Within 1.5 eV of the Fermi level it is lowest (0.31) at +0.45 eV."]}, "run_times": {"this_property": ["Our DFT code, r²SCAN single point with density of states (9 atoms, 288 k-points, 1,500-point k-mesh for the density of states): 15 s on 16 vCPUs (AMD EPYC)."]}}